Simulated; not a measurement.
{"formula": "ScAg", "space_group": "Pm-3m", "property": "relaxed structure and ground state", "method": {"name": "LAK", "program": "VASP 6.6.1", "in_general": "The crystal is relaxed with density functional theory in VASP, a plane-wave PAW code, using LAK, a meta-GGA functional, with spin. DFT starts from a learned potential's guess (PET-MAD or PET-OMat) where that lies near the starting structure, and from the starting structure too where the guess goes far. A few collinear magnetic orders are tried wherever a moment survives, and the relaxation keeps the starting symmetry unless such an order lowers it. All this is at 0 K, for perfectly ordered crystals, without zero-point energy, spin–orbit coupling, a Hubbard U or long-range dispersion forces. VASP gives the energies, forces and stresses, and our own optimiser moves the atoms and the cell, with the stress corrected for the finite cutoff."}, "structure": {"cell": {"a": 3.482}, "sites": [["Sc", "1a", 0, 0, 0], ["Ag", "1b", 0.5, 0.5, 0.5]], "relaxed_in": "LAK", "starting_structure": "a measured one from the Crystallography Open Database", "before_relaxation": {"space_group": "Pm-3m", "cell": {"a": 3.412}, "sites": [["Sc", "1a", 0, 0, 0], ["Ag", "1b", 0.5, 0.5, 0.5]]}}, "values": {"volume_Å3_per_atom": 21.11, "density_g_per_cm3": 6.01, "formation_energy_eV_per_atom": -0.099, "band_gap_eV": 0.0, "magnetic_order": "none"}, "measured": ["Measured at an unlisted temperature: a = 3.412 Å (Transactions of the Metallurgical Society of AIME 224, 1082, 1962; COD 1509537). The relaxed volume is 6.3% larger."], "notes_on_the_results": {"notes": ["Relaxed ScAg: space group Pm-3m, 2 atoms in the primitive cell, 21.11 Å³ per atom, 6.01 g/cm³", "Neighbours: Sc has 8 Ag at 3.02 Å and 6 Sc at 3.48 Å. Ag has 8 Sc at 3.02 Å and 6 Ag at 3.48 Å.", "Formation energy: −0.099 eV per atom, from hcp Sc (space group P6_3/mmc, ferromagnetic in LAK, unlike the real metal) and fcc Ag (space group Fm-3m).", "Magnetism: no moments. No lower state came from starting with parallel spins.", "Band gap (LAK): none, so it is a metal. The density of states at the Fermi level, averaged over about 0.1 eV, is 0.71 per eV per atom."]}, "run_times": {"this_calculation": ["VASP, LAK single point, 3 runs (2 atoms, light settings): from 29 s (11×11×11 k-mesh) to 54 s (11×11×11 k-mesh, spin-polarised) on 4 vCPUs (Intel Xeon), summing to 1.9 min.", "The learned potential PET-OMat, finite-difference Hessian to precondition DFT's relaxation, 2 runs (2 atoms): 7 to 14 s each on 4 vCPUs.", "VASP, LAK relaxation, 2 runs (2 atoms, 3 steps): 70 s (1,372 k-points) and 2.5 min (2,916 k-points) on 4 vCPUs (Intel Xeon).", "VASP, LAK single point with band energies (2 atoms, 11×11×11 k-mesh, bands at 118 k-points): 75 s on 4 vCPUs (Intel Xeon).", "Together these used 28 vCPU-minutes."]}}